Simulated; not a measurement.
{"material": "amorphous SiO₂/largely crystalline HfO₂ with an oxide layer of 50% In and 50% Nd", "family": "dipole layers between amorphous silica and largely crystalline hafnia", "design": {"dopant": "Nd", "codopant": "In", "share": 50}, "added_cations_1e14_per_cm2": {"In": 3.63, "Nd": 3.63}, "method": "Learned potentials made this structure. NEP89 quenched the two films, and PET-MAD relaxed them, and then, with every mass set to 25 u, melted the middle of the stack at 5000 K, held it at 3200 K for 4.5 ps, cooled it to 1400 K in 9 ps and then to 100 K, and relaxed it. r²SCAN in our DFT code at 500 eV (PAW, Γ point, dipole correction) then relaxed it for up to 12 steps, towards 0.12 eV/Å. Atoms tagged 0 stayed where the potentials put them, and those tagged 2 moved as one body. The undoped stacks' and crystalline oxides' values were calculated beforehand in our DFT code, with the same PAW files. A threshold shift is the vacuum step of a blank, which is the same stack with a layer of HfO₂, less this stack's. The learned potential is poor for open 4f shells, so it melted La in place of Nd, and only the DFT relaxation tells the two apart. There Nd is trivalent, with its 4f electrons held in the core, so their levels are left out of the gap.", "check_against_measurements": "This method missed its check: for six elements, differences between mean shifts were 0.32 V off, where 0.25 was allowed and predicting no change gives 0.44. That supports a large change's direction, and not its size. The other quantities are unchecked. No measured shift was compared for In. No measured shift was compared for Nd.", "limits": "There is no silicon channel, gate metal or fixed charge, and the layer was put at the interface by hand. The potentials have no explicit long-range electrostatics. PET-MAD's energies favour large dipoles more than r²SCAN's do, so it probably exaggerates differences between layers. The slab's free faces can set its gap. The melt's height is fixed by an assumed volume for each oxide, which the added thickness mostly repeats.", "note": "This is one small glass. Its step scatters from glass to glass by 0.6 to 1.2 V, depending on the layer, so only the mean of many is a prediction. A state's shares are as our DFT code divides it among the atoms, and another division would give other shares.", "caution": "Some of these results are doubtful; see the notes after them.", "zero_of_the_shifts": "The blank only adds HfO₂ to HfO₂, which should shift nothing, yet its vacuum step lies 0.26 ± 0.05 V from that of the stack with no layer, for an unknown cause. So the zero of these shifts is unsure by about that much, and those from the blank were mostly more negative than the measured ones.", "threshold_shift_of_all_cells_V": {"mean": -0.443, "standard_error": 0.072, "cells": 127, "mean_from_the_stack_with_no_layer": -0.181}, "r2SCAN": {"vacuum_step_hafnia_less_silica_eV": -0.331, "slab_gap_eV": 3.195, "highest_filled_state_shares": {"Si": 0.0, "O": 0.96, "Hf": 0.04, "In": 0.0, "Nd": 0.0}, "lowest_empty_state_shares": {"Si": 0.03, "O": 0.56, "Hf": 0.04, "In": 0.34, "Nd": 0.04}, "threshold_shift_V": -1.065, "largest_force_left_eV_per_angstrom": 0.283, "dopants": {"In": {"effective_coordination_number": 4.88, "oxygen_bond_angstrom": 2.14, "share_of_its_oxygens_on_Si": 0.36, "share_of_its_oxygens_on_Hf": 0.5}, "Nd": {"effective_coordination_number": 4.92, "oxygen_bond_angstrom": 2.353, "share_of_its_oxygens_on_Si": 0.44, "share_of_its_oxygens_on_Hf": 0.5}}, "Si_O_Si_bridges": 43, "oxygens_on_one_Si": 10, "O_O_bonds": 0}, "structure_from_the_learned_potentials": {"cell_angstrom": [10.5, 10.5, 29.0], "elements": "Si O O Si O O O O O O O O O O Si O O O O Si O Si O Si O O O Si O O Si O Si Si O O O O O Si O O Si Si Si Si Si O O O O O O Si Si O O O Si Si Si Si O O O O O O Si Si O O O O Hf O O Hf Hf O O Hf O O O O O Hf Hf O O Hf Hf O O Hf O O O O O Hf O O O Hf Hf Hf O O Hf O O O Hf O O O O O O O O Hf O Hf Hf Hf Hf O O O O O O O O Hf Hf Hf Hf O O O In O Nd O Nd O In O O O O O O O O In O In Nd Nd", "tags": "10011111001101001000000010101101100110010001010000011001001111001111100122122122222111111222112121112121222112121222112211221121211122121222111111111111111111111111", "positions_angstrom": [[5.093, 5.017, 9.903], [6.033, 1.217, 6.395], [3.886, 8.082, 8.711], [4.75, 3.935, 14.195], [10.065, 1.665, 11.698], [10.29, 6.747, 11.821], [0.047, 0.7, 9.044], [6.361, 4.247, 10.539], [4.447, 2.524, 8.122], [1.002, 2.716, 5.358], [2.922, 2.607, 12.456], [7.775, 2.479, 11.618], [8.086, 0.843, 8.081], [1.414, 7.806, 9.856], [3.244, 1.565, 8.652], [6.092, 9.52, 7.927], [3.765, 2.772, 14.815], [9.304, 9.105, 8.13], [6.905, 5.936, 6.124], [1.547, 9.244, 5.962], [5.449, 5.414, 8.374], [9.769, 4.477, 8.591], [0.288, 3.91, 7.491], [2.596, 6.413, 6.085], [8.216, 0.447, 13.415], [10.462, 9.365, 5.683], [8.691, 10.25, 10.605], [6.982, 0.121, 7.098], [4.043, 5.236, 13.395], [3.767, 4.092, 10.206], [2.14, 1.703, 5.973], [9.764, 4.25, 12.246], [3.772, 6.293, 12.154], [4.805, 9.402, 8.898], [7.857, 9.764, 6.029], [9.236, 3.416, 9.693], [4.803, 6.259, 10.884], [8.753, 5.523, 7.901], [1.642, 5.239, 5.487], [3.602, 2.714, 11.055], [5.622, 3.816, 6.223], [9.032, 7.354, 6.066], [8.516, 5.862, 6.337], [9.152, 0.288, 12.15], [4.952, 2.414, 6.571], [9.27, 3.048, 11.298], [9.152, 8.893, 6.495], [4.192, 6.049, 6.066], [2.104, 0.169, 5.421], [2.278, 7.878, 5.38], [9.487, 4.816, 5.476], [2.634, 1.806, 10.093], [8.311, 6.025, 13.64], [5.515, 5.344, 6.738], [2.284, 7.912, 8.463], [5.147, 9.354, 10.51], [2.138, 6.531, 7.64], [2.01, 1.713, 7.609], [9.132, 0.008, 9.006], [0.908, 6.404, 10.701], [9.755, 5.723, 13.045], [6.28, 3.001, 11.575], [3.814, 0.082, 8.489], [1.738, 9.137, 7.566], [0.3, 5.412, 9.585], [10.402, 9.794, 12.553], [4.088, 7.818, 12.647], [5.101, 2.007, 11.012], [4.479, 9.308, 12.021], [0.465, 4.179, 5.901], [3.65, 2.209, 5.624], [3.047, 10.09, 11.961], [7.371, 10.291, 23.575], [2.123, 3.28, 23.592], [7.647, 8.509, 19.546], [2.123, 10.285, 23.58], [4.566, 6.777, 23.641], [2.425, 8.587, 19.446], [5.995, 3.28, 22.101], [9.81, 3.284, 23.638], [7.37, 3.287, 23.569], [0.75, 10.285, 22.109], [9.812, 6.787, 23.632], [2.469, 7.473, 15.264], [6.244, 8.594, 18.164], [6.247, 10.363, 19.955], [3.845, 4.985, 17.899], [4.994, 3.332, 18.344], [7.736, 4.998, 19.53], [2.123, 6.787, 23.591], [4.566, 3.275, 23.636], [0.752, 3.286, 22.118], [2.405, 5.053, 19.463], [1.008, 8.549, 17.971], [10.136, 5.035, 21.823], [5.034, 10.283, 18.177], [2.159, 8.533, 21.629], [1.079, 3.363, 19.847], [6.286, 3.271, 19.968], [3.599, 3.288, 19.787], [7.407, 8.534, 21.624], [10.253, 6.863, 18.457], [10.134, 8.536, 21.817], [0.989, 10.327, 19.917], [2.162, 5.037, 21.636], [8.665, 8.535, 23.206], [3.415, 1.528, 23.214], [7.628, 1.494, 19.481], [3.518, 6.818, 19.678], [7.409, 5.043, 21.62], [2.252, 1.624, 19.484], [4.566, 10.277, 23.639], [9.153, 5.226, 17.738], [9.812, 10.285, 23.632], [8.662, 1.535, 23.203], [7.406, 1.536, 21.617], [8.784, 3.251, 19.354], [8.798, 6.727, 19.872], [10.134, 1.538, 21.819], [4.879, 1.528, 21.817], [9.843, 10.147, 16.034], [5.656, 4.247, 15.457], [4.884, 5.031, 21.826], [3.415, 8.527, 23.214], [6.4, 4.991, 18.028], [5.053, 6.767, 18.235], [8.662, 5.035, 23.206], [10.16, 10.188, 18.141], [5.996, 10.281, 22.106], [0.919, 1.446, 17.834], [6.235, 1.578, 17.944], [1.305, 5.69, 17.793], [2.159, 1.54, 21.629], [4.883, 8.529, 21.823], [5.228, 10.116, 13.205], [7.372, 6.786, 23.585], [8.778, 10.251, 19.692], [0.753, 6.786, 22.114], [6.001, 6.781, 22.111], [3.418, 5.028, 23.219], [9.845, 3.17, 17.494], [8.581, 3.149, 15.992], [6.269, 6.735, 19.947], [1.009, 6.796, 20.032], [3.698, 0.998, 13.599], [1.041, 3.591, 16.195], [0.683, 9.02, 14.684], [5.245, 10.23, 16.107], [7.728, 0.939, 15.631], [5.778, 3.301, 13.078], [1.714, 5.558, 15.752], [3.635, 1.764, 17.767], [3.779, 8.517, 17.813], [8.851, 1.31, 17.764], [0.312, 5.952, 14.271], [2.29, 0.248, 14.948], [2.267, 6.052, 11.555], [5.533, 6.908, 16.218], [8.986, 8.388, 17.945], [4.287, 8.444, 15.64], [3.493, 10.366, 19.549], [2.264, 1.932, 16.173], [7.485, 5.477, 15.753], [1.18, 10.297, 10.698]]}, "structure_after_r2SCAN": {"cell_angstrom": [10.5, 10.5, 29.0], "elements": "Si O O Si O O O O O O O O O O Si O O O O Si O Si O Si O O O Si O O Si O Si Si O O O O O Si O O Si Si Si Si Si O O O O O O Si Si O O O Si Si Si Si O O O O O O Si Si O O O O Hf O O Hf Hf O O Hf O O O O O Hf Hf O O Hf Hf O O Hf O O O O O Hf O O O Hf Hf Hf O O Hf O O O Hf O O O O O O O O Hf O Hf Hf Hf Hf O O O O O O O O Hf Hf Hf Hf O O O In O Nd O Nd O In O O O O O O O O In O In Nd Nd", "tags": "10011111001101001000000010101101100110010001010000011001001111001111100122122122222111111222112121112121222112121222112211221121211122121222111111111111111111111111", "positions_angstrom": [[5.066, 5.076, 9.892], [6.033, 1.217, 6.395], [3.886, 8.082, 8.711], [4.684, 4.302, 14.168], [10.016, 1.784, 11.732], [10.171, 6.956, 11.61], [0.11, 0.647, 9.058], [6.371, 4.39, 10.528], [4.447, 2.524, 8.122], [1.002, 2.716, 5.358], [2.881, 2.642, 12.455], [7.822, 2.83, 11.818], [8.086, 0.843, 8.081], [1.416, 7.884, 9.845], [3.244, 1.565, 8.652], [6.092, 9.52, 7.927], [3.742, 3.115, 14.673], [9.304, 9.105, 8.13], [6.905, 5.936, 6.124], [1.547, 9.244, 5.962], [5.449, 5.414, 8.374], [9.769, 4.477, 8.591], [0.288, 3.91, 7.491], [2.596, 6.413, 6.085], [7.946, 0.647, 13.248], [10.462, 9.365, 5.683], [8.664, 10.356, 10.58], [6.982, 0.121, 7.098], [3.908, 5.515, 13.352], [3.789, 4.107, 10.204], [2.14, 1.703, 5.973], [9.904, 4.469, 12.244], [3.592, 6.404, 12.005], [4.805, 9.402, 8.898], [7.857, 9.764, 6.029], [9.252, 3.463, 9.739], [4.709, 6.331, 10.824], [8.753, 5.523, 7.901], [1.642, 5.239, 5.487], [3.611, 2.756, 11.087], [5.622, 3.816, 6.223], [9.032, 7.354, 6.066], [8.516, 5.862, 6.337], [9.026, 0.406, 12.13], [4.952, 2.414, 6.571], [9.325, 3.239, 11.372], [9.152, 8.893, 6.495], [4.192, 6.049, 6.066], [2.104, 0.169, 5.421], [2.278, 7.878, 5.38], [9.487, 4.816, 5.476], [2.667, 1.862, 10.087], [8.125, 6.206, 13.256], [5.515, 5.344, 6.738], [2.284, 7.912, 8.463], [5.208, 9.387, 10.477], [2.138, 6.531, 7.64], [2.01, 1.713, 7.609], [9.164, 0.018, 8.995], [0.826, 6.49, 10.604], [9.664, 6.029, 12.9], [6.316, 3.271, 11.681], [3.814, 0.082, 8.489], [1.738, 9.137, 7.566], [0.285, 5.464, 9.504], [10.26, 9.939, 12.628], [3.691, 7.969, 12.334], [5.169, 2.167, 11.249], [4.37, 9.38, 11.881], [0.465, 4.179, 5.901], [3.65, 2.209, 5.624], [3.153, 10.409, 11.778], [7.232, 11.163, 23.053], [1.984, 4.152, 23.07], [7.465, 9.393, 19.018], [1.984, 11.156, 23.058], [4.427, 7.649, 23.119], [2.279, 9.407, 18.916], [5.856, 4.152, 21.579], [9.671, 4.156, 23.116], [7.231, 4.159, 23.046], [0.611, 11.157, 21.586], [9.673, 7.659, 23.11], [2.472, 8.022, 14.924], [6.098, 9.476, 17.585], [6.08, 11.24, 19.413], [3.601, 5.85, 17.267], [4.873, 4.183, 17.686], [7.575, 5.864, 19.045], [1.984, 7.659, 23.069], [4.427, 4.147, 23.114], [0.613, 4.158, 21.595], [2.244, 5.868, 18.948], [0.861, 9.347, 17.379], [9.996, 5.906, 21.301], [4.85, 11.17, 17.653], [2.02, 9.404, 21.107], [0.934, 4.194, 19.363], [6.125, 4.1, 19.41], [3.46, 4.17, 19.171], [7.268, 9.406, 21.102], [10.057, 7.694, 17.971], [9.995, 9.408, 21.295], [0.86, 11.111, 19.416], [2.023, 5.909, 21.114], [8.526, 9.407, 22.684], [3.276, 2.399, 22.692], [7.471, 2.388, 18.986], [3.364, 7.641, 19.126], [7.27, 5.914, 21.097], [2.188, 2.475, 19.002], [4.427, 11.149, 23.117], [8.88, 6.113, 17.222], [9.673, 11.157, 23.109], [8.523, 2.407, 22.68], [7.267, 2.407, 21.095], [8.656, 4.164, 18.902], [8.641, 7.6, 19.382], [9.995, 2.41, 21.296], [4.74, 2.4, 21.295], [9.783, 11.12, 15.667], [5.47, 4.69, 15.499], [4.745, 5.903, 21.304], [3.276, 9.399, 22.692], [6.189, 5.878, 17.608], [4.912, 7.62, 17.732], [8.523, 5.906, 22.684], [10.023, 11.063, 17.757], [5.857, 11.153, 21.584], [0.819, 2.272, 17.445], [6.159, 2.405, 17.366], [0.96, 6.29, 17.37], [2.02, 2.412, 21.107], [4.744, 9.4, 21.301], [5.132, 9.902, 13.207], [7.233, 7.658, 23.063], [8.603, 11.115, 19.239], [0.614, 7.657, 21.592], [5.862, 7.653, 21.589], [3.279, 5.9, 22.697], [9.798, 4.076, 17.085], [8.544, 3.97, 15.561], [6.11, 7.657, 19.431], [0.867, 7.699, 19.497], [3.961, 1.208, 13.662], [0.992, 4.239, 15.724], [0.63, 9.52, 14.764], [5.027, 11.127, 15.528], [7.762, 1.769, 15.302], [5.839, 3.729, 13.156], [1.778, 6.144, 15.411], [3.526, 2.495, 17.306], [3.643, 9.373, 17.263], [8.802, 2.23, 17.393], [0.077, 6.532, 14.163], [2.237, 0.62, 14.713], [2.122, 5.993, 11.466], [5.505, 7.606, 15.725], [8.846, 9.271, 17.462], [4.286, 9.115, 15.107], [3.358, 11.165, 19.068], [2.016, 2.46, 15.703], [7.325, 6.087, 15.37], [1.125, 10.498, 10.89]]}, "notes_on_the_results": {"known_limit": "Where our DFT code holds a lanthanide's 4f shell in the core, it uses pslibrary's PAW files with an added f projector. That projector was set by agreement with VASP, so a repeat in VASP isn't wholly independent. "}, "run_times": ["melt and quench of 2 cells with the learned potential PET-MAD, 64 runs (164 atoms): 2,757 to 4,960 s each on 4 vCPUs (AMD EPYC, Intel Xeon).", "r²SCAN relaxation in our DFT code, 127 runs (164 atoms): 118 to 1,465 s each on 16 vCPUs (AMD EPYC, Intel Xeon).", "HSE06 single point in our DFT code, 4 runs (164 atoms): 840 to 1,235 s each on 16 vCPUs (Intel Xeon)."]}